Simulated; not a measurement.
{"film": "Ni", "face": "Ni(111)", "precursor": "NiCl2", "co_reactants": ["O2", "CH3OH"], "about": "A calculated cycle of thermal atomic layer deposition (ALD), in growth on one face of the film itself, so it says nothing of nucleation on another material. Its values are calculated, and use a measurement only where they say so. The precursor and the process may never have been tried, and volatility wasn't calculated. * marks an adsorbed species, (g) a gas and (s) a solid. Formulas show which atoms are joined, and no multiple bonds.", "caveat": "In rev-vdW-DF2's tests of this slab with Cl, CO and an adatom, a finer k-mesh than the energies' moved an energy of adsorption by up to 0.01 eV (0.8%), a wider cell (where the site was the same) by 0.007 eV (0.4%), and more held layers by 0.01 eV (0.6%), where the percentages are of those energies' mean size. r²SCAN+rVV10 makes the clean slab a stronger magnet than rev-vdW-DF2 does (0.81 μB an atom against 0.65), and can stand apart on it: counted from CH₄ and H₂, it puts a C atom 0.48 eV higher, against at most 0.13 on the pure metals without spin.", "series": ["Thermal ALD on Ni(111) with O2 and then CH3OH, in which the metal's precursor changes", "Thermal ALD on Ni(111) from NiCl2, in which the co-reactant changes", "Thermal ALD from NiCl2 and O2 and then CH3OH, in which the film or its face changes"], "conditions": "NiCl2 at 10 Pa for 2 s, then O2 at 100 Pa for 10 s, then CH3OH at 100 Pa for 10 s, each followed by 5 s in vacuum. Single NiCl2 units are in equilibrium with larger molecules, which are taken to land as such units with no barrier.", "method": {"slab": "The slab was cut from the crystal at rev-vdW-DF2's lattice (a = 3.497 Å), and is 6.1 Å thick, with its lowest 50% of atoms held. It's a magnet in rev-vdW-DF2, with up to 0.7 μB on an atom, and the learned potentials that proposed its structures take no spin.", "dft": "Plane-wave PAW DFT in our DFT code. Each adsorbed fragment and each step was calculated alone on a slab about 11 to 14 Å wide. Learned potentials proposed poses and paths, and rev-vdW-DF2 gave the structures and the adsorbates' harmonic vibrations. r²SCAN+rVV10, optB88-vdW and RPBE are single points on those. optB88-vdW is close kin to rev-vdW-DF2, so their agreement shows little. RPBE has no dispersion, and can leave a molecule unbound on those structures, which acts as a false barrier to its landing, so its kinetics means little for bulky precursors.", "network": "The steps were listed by rule: the loss of each ligand, the scissions of small fragments, chosen transfers of H and of ligands, and the ways to volatile products. A step outside that list may be faster. A metal complex or silane that any of our cycles doses is taken only in the pose in which it lands, even where a step makes it on the face. Some have a form that is lower by 0.2 to about 2 eV, so such a step can be far too slow. No step here joins C* to C2*, which can matter. ", "rates": "Harmonic transition-state theory, on the adsorbates' own modes less a saddle's lowest, with those under 50 cm⁻¹ raised to that, and ideal gases with their full entropy. There's no tunnelling, and equivalent paths count once. Diffusion and a molecule's landing in its adsorbed state are assumed to have no barrier. An atom joins or leaves a solid, with no barrier, as a bare adatom. On a flat face a lone one usually lies well above the solid, so the last ligand may leave more easily at a real step or island. A metal atom can also do so with one of the face's O, as at a kink, and in a further run with one halogen. Either can give etching, which may or may not be real. Where DFT's layers of a compound film's own elements, or of Al or Zn, gather into islands, atoms also pass straight between those and the solids, which can speed etching as well as growth, though a step's values are a lone adatom's. Other atoms first have to leave theirs.", "simulation": "Our own mean-field rate equations, with 15 sites a nm² and nothing fitted to measurements, ran from the clean face for up to 100 cycles. Residues can go on building up for thousands, so even a growth that isn't marked as still changing may later fall, or stop. By-products never return, one with a metal, Si or B but no C or H leaves no faster than its vapour pressure in that functional allows (where it isn't also a reactant, and the calculated solids and 100 Pa of O2 can make it up; RPBE's is often many powers of ten above the others', and can give false etching), and the face keeps its structure. In a cycle, residues stay on top and block the face, and a solid that their chemical potentials favour is only noted. The precursor was also run by itself, on the steps that all its cycles on this face share, and once more with its metal's carbides, nitrides, oxides and phosphides free to grow and one atomic layer of the film within reach. Any carbon of its own can also become graphite, with no barrier, in a third such run, and in no other. In those three its own O, and its N except on a nitride, are crowded as its other fragments are. No other solid has a surface of its own, so the model can miss the growth of an oxide that ends a real window. The cycles ended sooner only where they repeated exactly, or were very slow to integrate. Any others are marked as still changing if their deposit varied by over 5% plus 0.005 atoms a nm² in the last 30, unless they swing. A swing's mean can depend on the time steps. Bare foreign adatoms that are under 1e-20 a site name no solid, unless the face also holds islands of them, or bare carbon chains.", "crowding": "A fragment's binding weakens as in DFT's layers of it, or of one with the same two or more atoms other than H, and steeply beyond the densest, which a small cell can make too sharp for a large ligand. Any other, and NH3, is raised by the layer's spreading pressure times its van der Waals footprint, and if it's volatile by at most its binding. Any attraction in DFT's layers is left out, unless single atoms gather into islands. A gas with a calculated vapour pressure counts as volatile above 1e-4 Pa, a sharp switch that can itself start or stop the growth. Only this cycle's own layers lend their curves, so another cycle on this face may crowd the same fragment differently. A molecule that may lie on top of the layer takes almost no room, so one that evaporates slowly can pile up past a layer. A metal complex's saddle is raised as its reactants are, and any other by the mean of its two sides. There are no hydrogen bonds between unlike species, so NH3 and H2O are hindered too much. In 5678 of our rev-vdW-DF2 calculations of a fragment or a saddle in a layer of another, made after this rule was chosen, the mean rise was 0.52 eV, and 0.80 eV by this rule, whose mean error was 0.50 eV (77% of the rises' mean size). 40% of those layers were of O, CO, Cl or F, and 75% on pure metals. A full layer can jam, since a step's products need their whole size in it, which can give a false lack of growth. Growth can be very sensitive to those sizes: making one residue 7% smaller cut one cycle's a hundredfold, and giving fragments that differ only in H their own sizes, in place of one, moved some onsets by over 200 K, in several functionals alike. The model also assumes that H crowds only H, that bare metal atoms crowd only each other, that a co-reactant's own O, N, halogen, Si, B, Al or Zn species crowd only each other (but for O beside a halide or oxide precursor), and that all the rest crowd each other. In DFT's layers those groups do crowd each other. The assumption stands in for a real layer's defects and for reactions on top of it, so the groups' amounts can add up to more than a real face holds. One further run has a single group."}, "checks_against_measurements": ["This model missed our pass mark against published processes (70% of each outcome right, and temperatures within 50 K, better than guessing their median and 75% in order). So did an earlier version, whose cases guided its changes. It ran at its own doses, on flat faces, and is fitted to no case, but wasn't built blind to any. Growth counted, self-limited or not, at any temperature that the paper tried, unless one foreign solid stayed favoured. The figures are rev-vdW-DF2's. Its new cases are too few for a pass. Of 6 processes that grew the metal, it grew it in 3, but all of those are just old cases with one more dose. In 6 that grew an oxide or a nitride, it grew no metal, but nothing else either. For 7 precursors, its temperatures of decomposition were a mean 219 K from the published ones (42% of the absolute temperature; +162 K with its sign), or 120 K (23%; +40 K) if their carbon can become graphite, against 85 K for guessing their median. Many of the published ones are only upper bounds, and one is disputed. On the old cases, which are no test of the changes, it grew the metal in 19 of the 24 that did (RPBE in 4, and rev-vdW-DF2 in 2 if every adsorbate crowds every other), and wrongly in 3 of the 11 that didn't. It was off by 78 K (16%; +58 K) in 18 lowest reported temperatures of growth, against 47 K for guessing, and by 267 K (50%; +255 K) in 8 of decomposition, or 126 K (24%; +37 K) with graphite, against 86 K. Temperatures outside 50 to 650 °C count as those ends, and without graphite 9 of the 15 precursors didn't decompose below 650 °C. Most of the processes that grew the metal burn the ligands of Ru, Rh or Ir, and none confirms the model's growth from a chloride, or of a silicide or an aluminide.", "The model also missed our pass mark on published processes for Co, Cu, Ni, Pt, W and four nitrides, with no silicide or aluminide among them. They were listed beforehand, but the model was then changed after runs on closely related cycles, and a few weren't calculated. In rev-vdW-DF2 it grew the metal in 13 of 15 that did (7 if every adsorbate crowds every other, and 4 in RPBE), though two of those were only a Cu precursor's own decomposition. The count stayed at 13 until more of nitrogen's steps were added, which made it 14, but that came after these results had been seen, so the gain is no test. It grew the metal in just 2 of 12 more that had been set aside as poorer tests. It grew a conducting nitride in 2 of 10 that did, and only from 450 °C. Of 28 that gave an oxide, another nitride or nothing, it wrongly grew the conductor in 11 (4 with that crowding), and nothing in 14. With O₂ or O₃ as the only co-reactant, all 12 processes of Co, Cu, Ni and W really gave oxides, but it gave the metal in 7. It was off by a mean 122 K (23% of the absolute temperature; +89 K with its sign) in 11 lowest reported temperatures of growth, most of all on the nitrides, against 79 K for guessing their median. In 11 temperatures of decomposition, many only bounds and none on Cu or Ni, it was off by 264 K (51%; +264 K), or 135 K (26%; +84 K) with graphite, against 66 K. Those figures count as 650 °C the 2 that didn't grow below that, and the 7 that didn't decompose (1 with graphite).", "Against the tabulated enthalpies of 26 whole reactions of 12 precursors (halides, carbonyls and RuO₄), for each molecule of precursor, the mean absolute error was 1.57 eV (47% of the mean size) in rev-vdW-DF2, 1.59 (47%) in r²SCAN+rVV10, 1.94 (57%) in optB88-vdW and 1.76 (52%) in RPBE. Every one was too far uphill in every method, so the methods' spread doesn't show this error. VASP repeated three of them in all but RPBE, and was a further 0.05 to 0.36 eV uphill (2% to 13% of the error). In rev-vdW-DF2, 93 differences between them of over 0.3 eV (5.1 on average) were 15% off, and 95% had the right sign. So rev-vdW-DF2 missed our pass mark (0.5 eV and 15%). For 3 that burn two precursors' ligands, the mean absolute error was 5.53 eV (8.9% of the mean size) in rev-vdW-DF2, 4.46 (7.1%) in r²SCAN+rVV10, 5.67 (9.1%) in optB88-vdW and 4.88 (7.8%) in RPBE. So rev-vdW-DF2 missed our pass mark (the same).", "Against 15 barriers of small molecules on Ru, Rh, Ir and NiAl, derived from measurements (three are those of functionals that match molecular beams, one of them RPBE), the mean absolute error was 0.41 eV (46% of the mean size) in rev-vdW-DF2, 0.50 (55%) in r²SCAN+rVV10, 0.35 (39%) in optB88-vdW and 0.16 (18%) in RPBE. On average rev-vdW-DF2 put the 7 from the gas 0.56 eV (77%) too low, the 5 splittings on the surface 0.29 eV (31%) too low and the 3 recombinations 0.28 eV (22%) too high. In rev-vdW-DF2, 29 differences between them of over 0.2 eV (0.87 on average) were 58% off, and 86% had the right sign. So rev-vdW-DF2 missed our pass mark (0.2 eV and 25%, with differences under 50% off and 85% right in sign). RPBE met it. Trends between faces are barely tested. No measured case had a halogen, a precursor or a large ligand, or was on Mo or a silicide.", "Against 9 binding energies of H, O and small molecules on Ru, Rh and Ir, derived from measurements, the mean absolute error was 0.33 eV (29% of the mean size) in rev-vdW-DF2, 0.49 (43%) in r²SCAN+rVV10, 0.33 (29%) in optB88-vdW and 0.29 (25%) in RPBE. In rev-vdW-DF2, all of them were too strong. RPBE's error is mostly that of NH₃ and two alkanes, which it binds too weakly or not at all. In rev-vdW-DF2, 7 differences between them of over 0.2 eV (0.61 on average) were 25% off, and 100% had the right sign. So rev-vdW-DF2 missed our pass mark (0.2 eV and 25%, with differences under 50% off and 85% right in sign). Trends between faces are barely tested. No measured case had a halogen, a precursor or a large ligand, or was on Mo or a compound."], "this_network": {"fragments": 44, "steps": {"with a saddle": 83, "with an estimated top": 3, "dropped, since a fragment of theirs falls apart by itself": 1}, "layers": 11}, "how_steps_are_given": "Each functional's list is the reaction energy and the barrier (electronic, in eV), and log10 of the rate constant per second at 200, 300 and 400 °C. All are for the bare face, and count from reactants that lie apart, so crowding changes them. A rate is the constant times each reactant's coverage, and a landing's is for one site at its dose's pressure. The bonds and the prefactor are rev-vdW-DF2's, and the prefactor goes with the electronic barrier at 300 °C. The lists of fastest steps rank only scissions, chosen transfers and desorption, and not additions or most other reverse steps, which may be faster.", "cycle": {"simulation": "rev-vdW-DF2's at 375 °C", "outcome": "unlimited growth, with solid NiO favoured", "its last cycle's balance for each Ni atom, to two figures, without traces but with side reactions, which an endless supply of gas can make huge": "0.98 NiCl2(g) → Ni(s) + Cl2(g)", "doubt": "For its gases to leave at 375 °C, the model's crowding has to weaken their binding: Cl2's by at least 2.3 eV. On a real face they may stay, or react in another way.", "route": "One closed route along that cycle's net flows, for one unit of Ni. Others run beside it, so its net reaction needn't be the balance. By rev-vdW-DF2's free energies, about 1e-3 Pa of each by-product would stop it, and the model lets none build up. On balance this route takes up no O2 and CH3OH.", "net": {"reaction": "NiCl2(g) → Ni(s) + Cl2(g)", "electronic energy, and free energy at 200, 300 and 400 °C with each gas at 1 bar, in eV": {"rev-vdW-DF2": [0.29, 0.48, 0.52, 0.56], "r²SCAN+rVV10": [0.85, 1.03, 1.07, 1.11], "optB88-vdW": [0.4, 0.59, 0.63, 0.67], "RPBE": [0.85, 1.04, 1.08, 1.12]}, "agreement": "The functionals agree on the sign at 300 °C, where they differ by up to 0.56 eV, or 68% of its mean size.", "by_other_methods": {"about": "Enthalpy at 298 K, partly from measurement. The gases and the solid's free atoms are in each method, in Gaussians, with rev-vdW-DF2's vibrations. The atoms condense by their elements' measured enthalpies of sublimation (CRC Handbook, 2000), and a compound forms from its elements in rev-vdW-DF2. It has no spin–orbit coupling, whose lowering of a heavy atom would put deposition further downhill. No rate or simulation uses it. Against the tabulated enthalpies of 12 reductions of gaseous halides and oxides by H₂, the mean absolute error was 0.46 eV (20% of the mean size) in ωB97M-V, 0.55 (23%) in ωB97M(2) and 0.35 (15%) in CCSD(T). So ωB97M-V missed our pass mark (0.5 eV and 15%). On the 26 reactions by which the slabs' methods were checked, the mean absolute error was 0.72 eV (21% of the mean size) in ωB97M-V, 0.85 (25%) in ωB97M(2) and 0.32 (9.4%) in CCSD(T). On the 3 that burn ligands, the mean absolute error was 1.68 eV (2.7% of the mean size) in ωB97M-V, 1.68 (2.7%) in ωB97M(2) and 0.32 (2.1%) in CCSD(T) (on the 1 that gave a value). No scored case had Rh or Ir. The double hybrid ωB97M(2) can break down on Ni and Co complexes: it gives 4.0 eV for Ni(CO)4 → Ni + 4 CO, over twice CCSD(T)'s 1.9. No scored case had Co.", "enthalpy_at_25_°C_eV": {"CCSD(T)": 0.78, "ωB97M-V": 0.69, "ωB97M(2)": 0.96}}}, "doses": [{"dose": "NiCl2", "sum": "NiCl2(g) → Ni(s) + 2 Cl*", "steps": [{"step": "NiCl2(g) → NiCl2*", "rev-vdW-DF2": [-3.18, 0.0, 3.4], "r²SCAN+rVV10": [0.0], "optB88-vdW": [-3.14, 0.0, 3.5], "RPBE": [-1.83, 0.0, 3.9]}, {"step": "NiCl2* → NiCl* + Cl*", "rev-vdW-DF2": [0.14, 0.32, 9.3, 9.8, 10.3], "r²SCAN+rVV10": [0.07, 0.27, 9.8, 10.3, 10.6], "optB88-vdW": [0.14, 0.32, 9.3, 9.9, 10.3], "RPBE": [0.12, 0.31, 9.4, 10.0, 10.4], "bonds_at_the_saddle": "Ni–Cl 2.81 Å", "log10_prefactor": 12.7}, {"step": "NiCl* → Ni* + Cl*", "rev-vdW-DF2": [0.01, 0.23, 9.9, 10.4, 10.7], "r²SCAN+rVV10": [-0.02, 0.14, 10.9, 11.2, 11.4], "optB88-vdW": [0.05, 0.28, 9.5, 10.0, 10.4], "RPBE": [0.12, 0.37, 8.5, 9.1, 9.6], "bonds_at_the_saddle": "Ni–Cl 2.77 Å", "log10_prefactor": 12.4}, {"step": "Ni* → Ni(s)", "reaction_energy_eV": {"rev-vdW-DF2": -1.17, "r²SCAN+rVV10": -1.26, "optB88-vdW": -1.11, "RPBE": -1.05}}]}, {"dose": "O2", "sum": "2 Cl* → Cl2(g)", "steps": [{"step": "2 Cl* → Cl2(g)", "note": "No minimum was found for Cl2*, whose pieces stand for it.", "rev-vdW-DF2": [4.49, 4.49, -31.2, -23.0, -17.3], "r²SCAN+rVV10": [5.29, 5.29, -39.7, -30.1, -23.3], "optB88-vdW": [4.47, 4.47, -31.0, -22.8, -17.1], "RPBE": [3.5, 3.5, -20.7, -14.3, -9.9], "log10_prefactor": 16.5}]}]}, "competing_reactions": {"fastest_steps_of_each_reactant_and_ligand": {"NiCl2*": [{"step": "NiCl2* → NiCl* + Cl*", "values": "as above"}, {"step": "NiCl2* + H* → NiCl* + HCl*", "note": "Its top is the highest of several saddles.", "rev-vdW-DF2": [1.83, 1.87, -5.4, -1.8, 0.7], "r²SCAN+rVV10": [2.04, 2.1, -7.9, -3.9, -1.1], "optB88-vdW": [1.77, 1.78, -4.5, -1.0, 1.4], "RPBE": [1.53, 1.53, -1.3, 1.8, 3.9], "bonds_at_the_saddle": "Ni–Cl 3.53 Å, Cl–H 1.30 Å", "log10_prefactor": 14.6}, {"step": "NiCl2* → NiCl2(g)", "rev-vdW-DF2": [3.18, 3.18, -16.5, -10.7, -6.7], "r²SCAN+rVV10": [-17.1, -11.3, -7.2], "optB88-vdW": [3.14, 3.14, -16.1, -10.4, -6.4], "RPBE": [1.83, 1.83, -2.2, 1.1, 3.3], "log10_prefactor": 17.2}], "O2*": [{"step": "O2* → 2 O*", "rev-vdW-DF2": [-3.28, 0.04, 12.4, 12.4, 12.5], "r²SCAN+rVV10": [-3.46, 0.01, 12.7, 12.7, 12.7], "optB88-vdW": [-3.27, 0.04, 12.3, 12.4, 12.4], "RPBE": [-3.09, 0.07, 12.0, 12.1, 12.2], "bonds_at_the_saddle": "O–O 1.51 Å", "log10_prefactor": 12.7}, {"step": "O2* → O2(g)", "rev-vdW-DF2": [1.67, 1.67, -0.8, 2.2, 4.2], "r²SCAN+rVV10": [1.82, 1.82, -2.5, 0.8, 3.1], "optB88-vdW": [1.73, 1.73, -1.4, 1.7], "RPBE": [0.91, 0.91, 7.3, 8.9, 10.0], "log10_prefactor": 16.9}], "CH3OH*": [{"step": "CH3OH* → CH3OH(g)", "rev-vdW-DF2": [0.58, 0.58, 10.4, 11.3, 11.9], "r²SCAN+rVV10": [0.75, 0.75, 8.6, 9.8, 10.6], "optB88-vdW": [0.63, 0.63, 9.8, 10.8, 11.5], "RPBE": [0.0, 0.0, 13.0, 13.1, 13.1], "log10_prefactor": 16.4}, {"step": "CH3OH* → CH2OH* + H*", "rev-vdW-DF2": [0.05, 0.81, 5.7, 6.9, 7.7], "r²SCAN+rVV10": [0.02, 0.98, 5.4, 6.5], "optB88-vdW": [0.19, 0.91, 4.6, 6.0, 7.0], "RPBE": [0.42, 0.93, 4.5, 5.9, 6.9], "bonds_at_the_saddle": "C–H 1.56 Å", "log10_prefactor": 14.0}, {"step": "CH3OH* → CH3O* + H*", "rev-vdW-DF2": [-0.59, 0.9, 5.5, 6.9, 7.8], "r²SCAN+rVV10": [-0.82, 0.88, 5.8, 7.1, 8.0], "optB88-vdW": [-0.56, 0.95, 5.0, 6.4, 7.4], "RPBE": [-0.31, 1.06, 5.4, 6.6], "bonds_at_the_saddle": "O–H 1.31 Å", "log10_prefactor": 14.8}]}, "the_precursor_alone": {"about": "One dose and purge of the precursor on the clean face at 400 °C, in rev-vdW-DF2's simulation.", "gases_given_off_less_taken_up_per_nm2": {"NiCl2(g)": -6.2, "Cl2(g)": 2.3, "[NiCl2]2(g)": -0.019}, "left_on_each_nm2": {"Cl*": 7.7}, "doubt": "For its gases to leave at 400 °C, the model's crowding has to weaken their binding: Cl2's by at least 2.2 eV. On a real face they may stay, or react in another way.", "one_of_its_routes": "NiCl2(g) → Ni(s) + 2 Cl*", "steps": [{"step": "NiCl2(g) → NiCl2*", "values": "as above"}, {"step": "NiCl2* → NiCl* + Cl*", "values": "as above"}, {"step": "NiCl* → Ni* + Cl*", "values": "as above"}, {"step": "Ni* → Ni(s)", "values": "as above"}]}, "by_thermodynamics": {"about": "Each reactant's most favourable overall reaction by itself or with the film, whatever its rate, among the calculated solids and this network's gases, by rev-vdW-DF2's free energy at 300 °C.", "NiCl2": {"reaction": "NiCl2(g) → NiCl2(s)", "electronic energy, and free energy at 200, 300 and 400 °C with each gas at 1 bar, in eV": {"rev-vdW-DF2": [-2.03, -1.04, -0.84, -0.64], "r²SCAN+rVV10": [-2.61, -1.61, -1.41, -1.22], "optB88-vdW": [-2.18, -1.18, -0.99, -0.79], "RPBE": [-0.91, 0.09, 0.29, 0.48]}, "agreement": "The functionals disagree on the sign at 300 °C, where they differ by up to 1.70 eV, or 193% of its mean size."}, "O2": {"reaction": "2 Ni(s) + O2(g) → 2 NiO(s)", "electronic energy, and free energy at 200, 300 and 400 °C with each gas at 1 bar, in eV": {"rev-vdW-DF2": [-2.99, -2.14, -1.96, -1.79], "r²SCAN+rVV10": [-5.02, -4.16, -3.99, -3.82], "optB88-vdW": [-3.4, -2.54, -2.37, -2.2], "RPBE": [-2.08, -1.22, -1.05, -0.88]}, "agreement": "The functionals agree on the sign at 300 °C, where they differ by up to 2.94 eV, or 126% of its mean size."}, "CH3OH": {"reaction": "CH3OH(g) → 1/4 CO2(g) + 3/4 CH4(g) + 1/2 H2O(g)", "electronic energy, and free energy at 200, 300 and 400 °C with each gas at 1 bar, in eV": {"rev-vdW-DF2": [-0.68, -0.99, -1.04, -1.09], "r²SCAN+rVV10": [-0.7, -1.01, -1.06, -1.11], "optB88-vdW": [-0.68, -0.99, -1.04, -1.1], "RPBE": [-0.78, -1.09, -1.15, -1.2]}, "agreement": "The functionals agree on the sign at 300 °C, where they differ by up to 0.11 eV, or 10% of its mean size."}}, "decomposition_in_the_gas": {"method": "Single points in Gaussian bases in our DFT code, on PBE0-D3(BJ) structures, for the single steps that a search with the learned potential OrbMol-v2 found likeliest. Saddles have transition-state theory's rates, and bonds that break without one a ceiling, from rejoining at every collision. The rates are for 10 Pa of the vapour in 100 Pa of N2, and are forward ones alone, so less is lost where the products rejoin. Surfaces, chains and routes of several steps aren't counted, and can be far faster. Against 5 measured rates of silanes' and aluminium alkyls' eliminations at high pressure, the rates were off by a mean factor of 18.1 in ωB97M-V, 19.8 in PBE0-D3(BJ) and 86.0 in r²SCAN-D4. As free-energy barriers, in ωB97M-V, 8 differences between them of over 0.2 eV (0.68 on average) were 29% off, and 100% had the right sign. So ωB97M-V missed our pass mark (tenfold, with differences under 50% off and 85% right in sign). No transition metal's rate was checked, nor the slowing at low pressure. These rates aren't in the simulation.", "NiCl2": {"fastest_at_400_°C": "NiCl2 → NiCl + Cl", "doubts": ["These are the rates of the route through single NiCl2 alone, and neither the vapour's rate nor a ceiling on it: at 300 °C it's mostly oligomers, which may decompose far faster by themselves."], "log10 of the calculated channels' forward rate per second at 200, 300 and 400 °C": {"ωB97M-V": [-29.8, -21.9, -16.8], "PBE0-D3(BJ)": [-31.4, -23.2, -17.9], "r²SCAN-D4": [-35.1, -26.2, -20.6], "ωB97M(2)": [-28.6, -20.9, -16.0], "CCSD(T)": [-32.5, -24.1, -18.7]}, "notes_on_the_results": {"doubts": ["The splitting of Ni2Cl4 isn't counted as decomposition. In ωB97M-V, under 0.1% of the formula units in 10 Pa are single NiCl2 at 100 °C, and 96.7% at 400 °C. The total lacks their reactions with each other, and the oligomers' own channels."]}}, "O2": {"fastest_at_400_°C": "O2 → 2 O", "log10 of a ceiling on the calculated channels' forward rate per second at 200, 300 and 400 °C": {"ωB97M-V": [-48.3, -38.7, -32.0], "PBE0-D3(BJ)": [-49.1, -39.4, -32.5], "r²SCAN-D4": [-51.4, -41.2, -34.1], "ωB97M(2)": [-47.9, -38.4, -31.7], "CCSD(T)": [-45.8, -36.6, -30.2]}}, "CH3OH": {"fastest_at_400_°C": "CH3OH → CH3 + OH", "log10 of a ceiling on the calculated channels' forward rate per second at 200, 300 and 400 °C": {"ωB97M-V": [-27.2, -20.1, -15.0], "PBE0-D3(BJ)": [-26.3, -19.3, -14.4], "r²SCAN-D4": [-24.5, -17.9, -13.2], "ωB97M(2)": [-27.5, -20.3, -15.2], "CCSD(T)": [-26.8, -19.7, -14.8]}}}}, "simulated_growth": {"about": "Simulated every 25 °C. Growth is the metal's atoms a nm² in the last cycle, and counts from 0.15. It's unlimited, as in chemical vapour deposition, if it's over 30 or if a dose of the precursor by itself still deposits over a quarter as much after 200 to 1,900 s of it, on the shared steps, which lack any traps or routes that this cycle's add. That deposit may then still be changing, by tenfold or more. What one reactant deposits otherwise is named at about that share, and etching is a net loss of the metal. Such rates assume an endless supply of gas. Self-limited growth needn't be saturated, since the cycle may clear the residues that stop a reactant by itself. A window is where growth is self-limited, the metal's share of the deposit is within 9 at.% of the film's, the precursor doesn't go on depositing with its residues, and no foreign solid is named. One is named only if it's favoured at the end of every dose (in unlimited growth, of the precursor's), among the elements and the incomplete set of compounds, nearly all binary, that were calculated. The face also has to hold over one atom a nm² of each of its foreign elements, even if only in whole ligands, so a solid may be favoured within a window too. Of several, the one that gains most for each of its atoms is named, though another may be more stable. All four functionals put every checked deposition from a halide, a carbonyl or RuO4 too far uphill, by about half of its enthalpy's mean size, so a lack of growth, or etching, may be false even where they agree.", "doubt": "For this halide the functionals may err downhill. rev-vdW-DF2's enthalpy of NiCl2(g) → Ni(s) + Cl2(g) at 25 °C is 0.29 eV, 63% under CCSD(T)'s 0.78 (which uses the metal's measured sublimation), and optB88-vdW's is near it. So their growth, above all by the precursor alone, may be false or begin too cold. With no Hubbard U, rev-vdW-DF2 forms NiO from its elements with a static energy of -1.50 eV, 40% less in size than r²SCAN+rVV10's -2.51, so it may miss an oxide. NiO leaves as fast as its vapour pressure in the model allows at 550 to 650 °C in RPBE. That rate is an upper bound, and the pressure can be several powers of ten off, so any etching, onset or end of growth there is unsure. In rev-vdW-DF2 NiCl2's dose is over 10,000 times its vapour pressure at 50 to 275 °C, so it would probably just condense there. The model doesn't let it, so any growth there may be false. Near or below the simulated amounts of O*, DFT's layers rebuild the face or react, so their saturation is unsure, and a real face may go on reacting.", "rev-vdW-DF2": {"outcomes": {"50 to 350 °C": "no growth of Ni, with solid NiO favoured", "375 to 500 °C": "unlimited growth, with solid NiO favoured", "525 to 650 °C": "unlimited growth"}, "°C": [100, 150, 200, 250, 300, 350, 400], "Ni in a cycle": [0, 0, 0, 0, 0.019, 0.13, 0.54], "Ni from the precursor alone": [0.02, 0, 0, 0, 0.053, 0.41, 2.3], "at_350_°C_where_the_cycles_give_no_growth": {"left_on_each_nm2": {"O*": 9.4}}}, "r²SCAN+rVV10": {"outcomes": {"50 to 375 °C": "no growth of Ni, with solid NiO favoured", "400 to 575 °C": "self-limited growth, with solid NiO favoured", "600 °C": "no growth of Ni", "625 to 650 °C": "unlimited growth, with solid C favoured"}, "°C": [100, 150, 200, 250, 300, 350, 400], "Ni in a cycle": [0, 0, 0, 0, 0.0061, 0.044, 0.28], "Ni from the precursor alone": [0.013, 0, 0, 0, 0, 0, 0], "at_375_°C_where_the_cycles_give_no_growth": {"left_on_each_nm2": {"O*": 9.4}}}, "optB88-vdW": {"outcomes": {"50 to 375 °C": "no growth of Ni, with solid NiO favoured", "400 to 600 °C": "unlimited growth, with solid NiO favoured", "625 to 650 °C": "unlimited growth"}, "°C": [100, 150, 200, 250, 300, 350, 400], "Ni in a cycle": [0, 0, 0, 0, 0.011, 0.071, 0.17], "Ni from the precursor alone": [0.017, 0, 0, 0, 0.028, 0.22, 1.1], "at_375_°C_where_the_cycles_give_no_growth": {"left_on_each_nm2": {"O*": 9.4}, "most_limiting_step": "NiCl* → Ni* + Cl*, in the dose and purge of NiCl2. Its barrier on the bare face is 0.28 eV. Made ten times faster both ways, it raises the growth a few cycles later from 0.1 to 0.17, the most of 2 tried that pile up no residue. Over the last 20 of 200 more cycles the mean growth is 0.17 with that haste, and 0.1 without. It makes a bare adatom, which real growth may not need."}}, "RPBE": {"outcomes": {"50 to 200 °C": "no growth of Ni, with solid NiO favoured", "225 to 575 °C": "no growth of Ni", "600 to 650 °C": "etching"}, "°C": [100, 150, 200, 250, 300, 350, 400], "Ni in a cycle": [0, 0, 0, 0, 0, 0, 0], "Ni from the precursor alone": [0, 0, 0, 0, 0, 0, 0], "at_400_°C_where_the_cycles_give_no_growth": {"left_on_each_nm2": {"O*": 5.2}, "most_limiting_step": "2 Cl* → Cl2(g), in the dose and purge of NiCl2. Its barrier on the bare face is 3.50 eV. Made ten times faster both ways, it raises the growth a few cycles later from 0.0011 to 0.011, the most of 2 tried that pile up no residue. Over the last 20 of 200 more cycles the mean growth is 0.011 with that haste, and 0.0011 without."}}, "rev-vdW-DF2, if every adsorbate crowds every other": {"50 to 350 °C": "no growth of Ni, with solid NiO favoured", "375 to 500 °C": "unlimited growth, with solid NiO favoured", "525 to 650 °C": "unlimited growth"}, "rev-vdW-DF2, if a metal atom can join or leave the film with one halogen, as at a kink": {"50 to 325 °C": "no growth of Ni, with solid NiO favoured", "350 to 500 °C": "unlimited growth, with solid NiO favoured", "525 to 650 °C": "unlimited growth"}}, "one_simulated_cycle": {"about": "Cycle 3 of rev-vdW-DF2's simulation at 375 °C, on each nm². Only the largest amounts are given.", "doses": [{"dose": "NiCl2", "gases_given_off_less_taken_up": {"O2(g)": 0.33, "NiCl2(g)": -0.26, "Cl2(g)": 0.041}, "left_after_its_purge": {"O*": 8.8, "Cl*": 0.44}}, {"dose": "O2", "gases_given_off_less_taken_up": {"O2(g)": -0.33, "Cl2(g)": 0.22}, "left_after_its_purge": {"O*": 9.4}}, {"dose": "CH3OH", "gases_given_off_less_taken_up": {}, "left_after_its_purge": {"O*": 9.4}}]}, "simulated_window_up_to_400_°C": {"rev-vdW-DF2": "none", "r²SCAN+rVV10": "none", "optB88-vdW": "none", "RPBE": "none", "agreement": "No functional has one.", "rev-vdW-DF2, if every adsorbate crowds every other": "none", "rev-vdW-DF2, if a metal atom can join or leave the film with one halogen, as at a kink": "none", "self-limited growth, without the window's other conditions": {"rev-vdW-DF2": "none", "r²SCAN+rVV10": "400 °C", "optB88-vdW": "none", "RPBE": "none"}}}